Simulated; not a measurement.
{"formula": "BaSrY4O8", "space_group": "Pmc2_1", "property": "Bader charges", "method": {"name": "r²SCAN, with Bader's analysis of the density", "program": "our DFT code", "known_error": "In our tests on over 100 crystals, our DFT code's and VASP's mean charges of an element differed by 0.01 e in the median, and by about 0.3 e at most, in perchlorates, where our DFT code's match a calculation with all the electrons."}, "notes": ["A Bader charge is not an oxidation state: in a salt it's usually smaller, and in an alloy it also counts how the atoms share the space.", "Our own script averages the atoms' charges, and gives any maximum of the density on a bond between two like atoms of a non-metal or metalloid to those atoms.", "The remaining notes are on the crystal's structure and ground state.", "The gap in r²SCAN is typically 20 to 30% too narrow, by our tests."], "values": {"mean_charges_e": {"Ba": 1.51, "Sr": 1.58, "Y": 2.19, "O": -1.48}, "mean_basin_volumes_Å3": {"Ba": 22.0, "Sr": 16.7, "Y": 12.5, "O": 15.4}}, "structure": {"cell": {"a": 3.432, "b": 12.039, "c": 10.248}, "sites": [["Ba", "2a", 0, 0.1, 0], ["Sr", "2b", 0.5, 0.3987, 0.4934], ["Y", "2a", 0, 0.1428, 0.6709], ["Y", "2a", 0, 0.3628, 0.17], ["Y", "2b", 0.5, 0.1438, 0.3256], ["Y", "2b", 0.5, 0.3658, 0.8209], ["O", "2a", 0, 0.0337, 0.2654], ["O", "2a", 0, 0.2732, 0.3703], ["O", "2a", 0, 0.3304, 0.67], ["O", "2a", 0, 0.4233, 0.9573], ["O", "2b", 0.5, 0.0893, 0.5372], ["O", "2b", 0.5, 0.1793, 0.8165], ["O", "2b", 0.5, 0.2345, 0.129], ["O", "2b", 0.5, 0.4663, 0.2315]], "relaxed_in": "r²SCAN", "starting_structure": "a calculated one from the Materials Project"}, "ground_state": {"method": "r²SCAN", "program": "our DFT code", "energy_above_hull_meV_per_atom": 4, "magnetic_order": "none"}, "run_times": {"this_property": ["Our DFT code, r²SCAN single point with Bader charges (28 atoms, 108 k-points): 21 s on 16 vCPUs (AMD EPYC)."]}}